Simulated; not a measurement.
{"material": "Fm-3m AcH₂(110) on Pmmn CuTe(001)", "family": "joints between two conductors", "design": {"substrate": "CuTe", "film": "AcH2", "fit": 1}, "method": "One abrupt interface between two stoichiometric slabs in vacuum, at 0 K, with the film strained to the substrate. Indices are on the axes of each space group's standard setting. Each crystal was relaxed beforehand in r²SCAN+rVV10 in VASP. The learned potential PET-MAD ranked its faces and endings, and with D3 chose the arrangement, and but for magnetic metals and some other magnets set the film's thinning and inner displacements and each slab's far face, which DFT holds as they are. r²SCAN+rVV10 in our DFT code (PAW, 480 eV, dipole correction) relaxed up to 6 Å on each side of the interface, and the same atoms of each slab alone, for up to three pairs of endings. The values are those of the pair with the highest work of separation less the cost of its two cuts, which is the potential's less what the bare slabs gain in DFT.", "check_against_measurements": {"summary": "The works were compared with published values for 30 pairs. The 6 pairs of solid elements, whose values rest on estimated surface energies, were 0.27 J/m² off (root mean square), but the 24 of a metal on a carbide, nitride or boride, mostly measured as liquid drops and then raised by 28% (the median by which the solid metals' calculated surface energies exceed their liquids' measured surface tensions), were 1.3 J/m² too high on average, and their differences hardly beat predicting none (1.15 against 1.26 J/m²). The work functions of 41 faces, nearly all of elements, were 0.31 eV off, and 0.11 eV too low on average. Works between other compounds, and the distance, are unchecked. About a fifth of the library was added after this comparison: most of its magnets, ordered alloys and semimetals, every crystal of over 24 atoms, and those with Pr, Nd or a noble gas.", "properties": {"work of separation": {"bar": "missed, with an error in a change of 1.18 J/m², against a bar of 0.45 and 1.44 for predicting no change", "least_change_taken_as_resolved": "1.45 J/m²"}, "contact potential": {"bar": "missed, with an error in a change of 0.41 eV, against a bar of 0.30 and 0.82 for predicting no change", "least_change_taken_as_resolved": "0.45 eV"}}}, "warnings": ["Nothing tests how far the two crystals would react in time, or whether this interface could be grown. Other faces, endings or oxygen contents can give very different values."], "substrate": {"formula": "CuTe", "space_group": "Pmmn", "lattice_lengths_A": [3.195, 3.984, 7.101], "face": "(001)", "cells_in_the_ending": 1, "outer_planes_before_relaxing": "Te, Cu at 1.7 Å, Cu at 2.2 Å", "on_the_relaxed_bare_face": "each element's outermost atom lies at a depth of 0.0 Å for Te and 1.7 Å for Cu", "bare_work_function_eV": 4.59}, "film": {"formula": "AcH2", "space_group": "Fm-3m", "lattice_lengths_A": [5.901, 5.901, 5.901], "face": "(110)", "cells_in_the_ending": 1, "outer_planes_before_relaxing": "AcH₂, AcH₂ at 2.1 Å", "on_the_relaxed_bare_face": "each element's outermost atom lies at a depth of 0.0 Å for H and 0.1 Å for Ac", "note": "The lattice lengths are the unstrained crystal's, and the bare levels the strained film's.", "bare_work_function_eV": 1.83}, "fit": "4 cells of AcH₂(110) on 8 of CuTe(001), with [1-10] along [120], in 101.8 Å² and 136 atoms; the film is strained by +4.0% and −0.6% in the plane and −0.5% along its normal", "values": {"work_of_separation_J_per_m2": 1.1, "shortest_distance_across_A": 3.09, "contact_potential_eV": -2.76}, "standard_errors": {}, "definitions": {"work_of_separation_J_per_m2": "The energy to part the interface into two relaxed slabs, with the film still strained.", "shortest_distance_across_A": "The shortest distance between an atom of the substrate and one of the film.", "contact_potential_eV": "The film's work function less the substrate's, on the bare faces that join."}, "search": ["the learned potential PET-MAD, with D3's dispersion, relaxed 32 placings, and has a work of separation of 1.37 J/m² for this one", "CuTe ends, before relaxing and in one cell of its face, in Te, Cu at 1.7 Å, Cu at 2.2 Å", "AcH₂ ends, before relaxing and in one cell of its face, in AcH₂, AcH₂ at 2.1 Å"], "other_endings": [], "bonding": "shortest distance across 3.09 Å (H–Te, the film's atom first); contacts within 1.17 times their covalent radii and 0.7 Å of both atoms' shortest: Ac–Te 11.8 per nm² at 3.18–3.86 Å", "structure": {"cell_A": [[3.195, 7.969, 0.0], [-9.585, 7.969, 0.0], [0.0, 0.0, 38.4]], "symbols": "Te Cu Cu Te Te Cu Cu Te Te Cu Cu Te Te Cu Cu Te Te Cu Cu Te Te Cu Cu Te Te Cu Cu Te Te Cu Cu Te Te Cu Cu Te Te Cu Cu Te Te Cu Cu Te Te Cu Cu Te Te Cu Cu Te Te Cu Cu Te Te Cu Cu Te Te Cu Cu Te Ac H H Ac H H Ac H H Ac H H Ac H H Ac H H Ac H H Ac H H Ac H H Ac H H Ac H H Ac H H Ac H H Ac H H Ac H H Ac H H Ac H H Ac H H Ac H H Ac H H Ac H H Ac H H Ac H H Ac H H", "substrate_atoms": 64, "positions_from_the_learned_potential_A": [[-4.79, 7.96, 7.4], [-4.79, 9.95, 9.07], [-6.38, 7.96, 9.59], [-6.39, 9.95, 11.24], [-4.84, 7.88, 14.38], [-4.98, 9.88, 15.99], [-6.48, 7.84, 16.56], [-6.32, 9.8, 18.3], [-4.79, 11.94, 7.4], [-4.79, 13.93, 9.07], [-6.38, 11.94, 9.59], [-6.39, 13.94, 11.24], [-4.86, 11.86, 14.3], [-5.02, 13.89, 15.89], [-6.43, 11.9, 16.58], [-6.39, 13.94, 18.26], [-1.6, 3.97, 7.4], [-1.6, 5.96, 9.07], [-3.19, 3.98, 9.59], [-3.2, 5.97, 11.24], [-1.52, 4.06, 14.35], [-1.56, 6.02, 16.01], [-3.14, 4.07, 16.43], [-3.16, 5.96, 18.29], [-1.6, 7.96, 7.4], [-1.6, 9.95, 9.07], [-3.19, 7.96, 9.59], [-3.2, 9.95, 11.24], [-1.6, 7.92, 14.27], [-1.52, 9.97, 15.77], [-3.21, 7.85, 16.43], [-3.05, 9.8, 18.01], [-1.6, 11.94, 7.4], [-4.79, 5.96, 9.07], [-3.19, 11.94, 9.59], [-6.39, 5.97, 11.24], [-4.77, 4.04, 14.27], [-4.79, 5.91, 16.05], [-3.23, 11.76, 16.29], [-6.56, 5.64, 18.03], [-7.99, 7.96, 7.4], [-7.99, 9.95, 9.07], [-6.38, 15.93, 9.59], [-0.0, 1.98, 11.24], [-7.96, 7.98, 14.37], [-7.94, 9.95, 16.06], [-9.53, 8.03, 16.57], [-0.05, 2.17, 18.23], [-7.99, 11.94, 7.4], [1.6, 5.96, 9.07], [0.01, 3.98, 9.59], [-0.0, 5.97, 11.24], [-7.97, 11.92, 14.35], [1.85, 6.02, 15.86], [0.12, 4.1, 16.5], [0.2, 6.28, 18.01], [1.6, 7.96, 7.4], [-1.6, 1.98, 9.07], [0.01, 7.96, 9.59], [-0.0, 9.95, 11.24], [1.71, 8.05, 14.27], [-1.45, 2.07, 15.96], [0.09, 8.12, 16.29], [-0.11, 10.08, 18.03], [-7.88, 9.94, 30.96], [-5.83, 11.45, 30.99], [1.25, 4.44, 31.0], [-0.29, 4.95, 29.04], [0.28, 2.44, 29.05], [-6.45, 9.46, 29.05], [-7.87, 9.93, 26.96], [-5.73, 11.4, 26.99], [1.15, 4.48, 27.0], [-0.3, 4.95, 24.99], [0.23, 2.44, 24.95], [-6.4, 9.47, 24.95], [-7.88, 9.94, 22.91], [-5.71, 11.46, 22.9], [1.09, 4.45, 22.88], [-0.4, 4.82, 20.76], [0.07, 2.43, 21.18], [-6.23, 9.48, 21.22], [-6.28, 13.92, 30.96], [-7.43, 7.46, 30.99], [-0.34, 0.46, 31.0], [1.31, 8.94, 29.04], [1.87, 6.43, 29.05], [-4.85, 13.44, 29.05], [-6.28, 13.92, 26.96], [-7.33, 7.42, 26.99], [-0.45, 0.49, 27.0], [1.3, 8.93, 24.98], [1.84, 6.41, 24.95], [-4.82, 13.46, 24.94], [-6.28, 13.93, 22.89], [-7.28, 7.45, 22.88], [-0.48, 0.46, 22.89], [1.31, 8.8, 20.72], [1.66, 6.38, 21.11], [-4.66, 13.52, 21.09], [-3.89, 3.96, 30.96], [-1.84, 5.47, 30.99], [-4.34, 6.43, 31.0], [-5.88, 6.95, 29.04], [-5.31, 4.44, 29.05], [-2.46, 3.48, 29.05], [-3.88, 3.96, 26.96], [-1.73, 5.43, 26.99], [-4.44, 6.47, 27.0], [-5.87, 6.95, 24.99], [-5.34, 4.45, 24.93], [-2.45, 3.47, 24.92], [-3.91, 3.94, 22.86], [-1.74, 5.42, 22.87], [-4.44, 6.49, 22.87], [-5.77, 7.09, 20.75], [-5.42, 4.55, 21.01], [-2.36, 3.32, 21.05], [-2.29, 7.94, 30.96], [-0.24, 9.45, 30.99], [-2.74, 10.42, 31.0], [-4.28, 10.93, 29.04], [-3.72, 8.42, 29.05], [-0.86, 7.47, 29.05], [-2.28, 7.94, 26.96], [-0.14, 9.41, 26.99], [-2.84, 10.46, 27.0], [-4.27, 10.95, 24.98], [-3.73, 8.44, 24.93], [-0.84, 7.46, 24.93], [-2.27, 7.97, 22.86], [-0.11, 9.4, 22.84], [-2.88, 10.49, 22.84], [-4.32, 11.1, 20.72], [-3.82, 8.6, 21.05], [-0.77, 7.36, 21.02]], "relaxed_positions_A": [[-4.79, 7.96, 7.4], [-4.79, 9.95, 9.07], [-6.38, 7.96, 9.59], [-6.39, 9.95, 11.24], [-4.84, 7.87, 14.46], [-4.95, 9.87, 16.06], [-6.51, 7.85, 16.64], [-6.32, 9.81, 18.38], [-4.79, 11.94, 7.4], [-4.79, 13.93, 9.07], [-6.38, 11.94, 9.59], [-6.39, 13.94, 11.24], [-4.87, 11.84, 14.37], [-5.06, 13.88, 15.93], [-6.43, 11.87, 16.63], [-6.38, 13.94, 18.32], [-1.6, 3.97, 7.4], [-1.6, 5.96, 9.07], [-3.19, 3.98, 9.59], [-3.2, 5.97, 11.24], [-1.52, 4.08, 14.43], [-1.52, 6.02, 16.09], [-3.15, 4.11, 16.51], [-3.17, 5.96, 18.39], [-1.6, 7.96, 7.4], [-1.6, 9.95, 9.07], [-3.19, 7.96, 9.59], [-3.2, 9.95, 11.24], [-1.6, 7.91, 14.36], [-1.53, 9.97, 15.81], [-3.22, 7.81, 16.51], [-3.03, 9.8, 18.05], [-1.6, 11.94, 7.4], [-4.79, 5.96, 9.07], [-3.19, 11.94, 9.59], [-6.39, 5.97, 11.24], [-4.77, 4.05, 14.35], [-4.85, 5.92, 16.11], [-3.26, 11.77, 16.36], [-6.59, 5.65, 18.08], [-7.99, 7.96, 7.4], [-7.99, 9.95, 9.07], [-6.38, 15.93, 9.59], [-0.0, 1.98, 11.24], [-7.96, 7.97, 14.42], [-7.95, 9.95, 16.09], [-9.53, 8.05, 16.61], [-0.06, 2.14, 18.3], [-7.99, 11.94, 7.4], [1.6, 5.96, 9.07], [0.01, 3.98, 9.59], [-0.0, 5.97, 11.24], [-7.99, 11.93, 14.41], [1.89, 6.02, 15.92], [0.15, 4.09, 16.6], [0.22, 6.28, 18.07], [1.6, 7.96, 7.4], [-1.6, 1.98, 9.07], [0.01, 7.96, 9.59], [-0.0, 9.95, 11.24], [1.71, 8.06, 14.35], [-1.47, 2.08, 16.02], [0.11, 8.12, 16.36], [-0.11, 10.1, 18.08], [-7.89, 9.94, 31.05], [-5.84, 11.45, 31.08], [1.24, 4.45, 31.09], [-0.3, 4.96, 29.13], [0.26, 2.45, 29.14], [-6.46, 9.46, 29.14], [-7.89, 9.94, 27.05], [-5.74, 11.41, 27.08], [1.14, 4.48, 27.09], [-0.31, 4.96, 25.03], [0.21, 2.46, 25.02], [-6.4, 9.45, 25.02], [-7.89, 9.93, 23.0], [-5.71, 11.47, 22.94], [1.08, 4.45, 22.91], [-0.41, 4.77, 20.81], [-0.03, 2.42, 21.39], [-6.12, 9.47, 21.44], [-6.29, 13.93, 31.05], [-7.44, 7.47, 31.08], [-0.36, 0.46, 31.09], [1.3, 8.94, 29.13], [1.86, 6.43, 29.14], [-4.87, 13.45, 29.14], [-6.29, 13.92, 27.05], [-7.34, 7.43, 27.08], [-0.46, 0.5, 27.09], [1.28, 8.94, 25.03], [1.82, 6.44, 25.01], [-4.82, 13.44, 25.01], [-6.29, 13.92, 22.97], [-7.27, 7.45, 22.91], [-0.49, 0.45, 22.92], [1.31, 8.73, 20.77], [1.63, 6.34, 21.22], [-4.64, 13.55, 21.21], [-3.9, 3.96, 31.05], [-1.85, 5.48, 31.08], [-4.35, 6.44, 31.09], [-5.89, 6.95, 29.13], [-5.33, 4.44, 29.14], [-2.47, 3.49, 29.14], [-3.89, 3.96, 27.05], [-1.75, 5.43, 27.08], [-4.45, 6.48, 27.09], [-5.88, 6.94, 25.03], [-5.34, 4.45, 24.99], [-2.45, 3.47, 24.98], [-3.91, 3.95, 22.91], [-1.75, 5.41, 22.88], [-4.45, 6.5, 22.88], [-5.78, 7.13, 20.79], [-5.46, 4.6, 21.13], [-2.35, 3.27, 21.15], [-2.3, 7.95, 31.05], [-0.25, 9.46, 31.08], [-2.75, 10.42, 31.09], [-4.29, 10.94, 29.13], [-3.73, 8.43, 29.14], [-0.87, 7.47, 29.14], [-2.3, 7.95, 27.05], [-0.15, 9.42, 27.08], [-2.86, 10.46, 27.09], [-4.28, 10.94, 25.03], [-3.74, 8.44, 24.98], [-0.85, 7.45, 24.99], [-2.28, 7.96, 22.92], [-0.1, 9.39, 22.85], [-2.9, 10.49, 22.85], [-4.33, 11.14, 20.78], [-3.83, 8.64, 21.15], [-0.74, 7.31, 21.13]], "largest_force_eV_per_A": 0.032}, "run_times": ["structure search with the learned potential PET-MAD and D3 (136 atoms): 152 s on 16 vCPUs (AMD EPYC).", "r²SCAN+rVV10 relaxation of a slab in our DFT code, 2 runs (72 to 136 atoms): 263 to 4,218 s each on 16 vCPUs (Intel Xeon).", "r²SCAN+rVV10 single point of a slab in our DFT code (136 atoms): 453 s on 60 vCPUs (AMD EPYC).", "r²SCAN+rVV10 relaxation of a slab in our DFT code (64 atoms): 145 s on 16 vCPUs (Intel Xeon).", "r²SCAN+rVV10 single point of a slab in our DFT code (64 atoms): 123 s on 16 vCPUs (Intel Xeon).", "r²SCAN+rVV10 single point of a slab in our DFT code (72 atoms): 223 s on 16 vCPUs (Intel Xeon).", "a step, with no result as it stopped with an error, 2 runs: 4 to 6 s each on 16 vCPUs (Intel Xeon)."]}